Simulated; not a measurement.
{"formula": "Y6BiAs2P3", "space_group": "C2/m", "property": "optical response and colour of a metal", "method": {"name": "r²SCAN", "program": "dft", "known_error": "In our tests on 21 metals, its reflectance near 633 nm missed the measured one by 4 percentage points in the median, but by 19 to 28 in copper, TiN and AuAl₂, and in an earlier test by 38 in VN."}, "notes": ["The spectrum is that of independent particles, without local fields or spin–orbit coupling. The free electrons' damping isn't calculated, but taken as 0.1 eV. The transitions between bands are smeared by 0.1 eV, and their lifetimes, which would smooth peaks and dips, are left out.", "A reflectance is a flat surface's at normal incidence, and the colour is that of its mirror reflection in daylight. They and ε are means over polarisations. The film is free-standing and has that mean ε, and the sunlight is AM1.5G. The sphere is far smaller than the wavelength, and a value for a range is a mean over photon energy.", "The lowest plasmon is taken as the first energy at which ε₁ rises through zero with an ε₂ under 2, or under 5 if that zero is sharp. The strongest peak of energy loss can lie far higher. Over 8 eV ε₁ often grazes zero, so the plasmon can be many eV wide, and another zero could have counted. Its energy hasn't been tested against measurement."], "structure": {"cell": {"a": 18.01, "b": 4.105, "c": 8.292, "beta": 103.45}, "sites": [["Y", "4i", 0.167, 0, 0.5864], ["Y", "4i", 0.1744, 0, 0.0846], ["Y", "4i", 0.4989, 0, 0.2699], ["Bi", "2a", 0, 0, 0], ["As", "4i", 0.3329, 0, 0.6653], ["P", "2c", 0, 0, 0.5], ["P", "4i", 0.334, 0, 0.1684]], "relaxed_in": "r²SCAN", "starting_structure": "a calculated one from the Alexandria database"}, "values": {"unscreened_plasma_energy_of_free_electrons_eV": 1.85, "least_unscreened_plasma_energy_over_polarisations_eV": 1.79, "polarisation_of_plasmon_and_onset": "none, as they are those of the mean ε", "lowest_plasmon_eV": 16.07, "interband_onset_eV": null, "reflectance_percent": {"450 nm": 34, "550 nm": 35, "633 nm": 36, "650 nm": 36}, "permittivity_at_633_nm": {"ε1": 7.8, "ε2": 9.9}, "interband_ε2": {"0.5 eV": 4.9, "0.75 eV": 2.7, "1 eV": 7.2, "1.25 eV": 11, "1.5 eV": 12, "2 eV": 9.7, "3 eV": 9.2, "5 eV": 8.8}, "colour_CIELAB": {"L*": 66, "a*": 1, "b*": 1, "C*": 1}, "sunlight_absorbed_by_an_opaque_piece_percent": 63, "daylight_through_a_10_nm_film_percent": 41, "width_of_hyperbolic_range_eV": 0.0, "absorption_of_a_small_sphere_in_water_um2_per_um3": {"400 to 700 nm": 12, "700 to 1350 nm": 4.6}, "mean_interband_ε2_from_800_to_2500_nm": 7.6}, "ground_state": {"method": "r²SCAN", "program": "dft", "energy_above_hull_meV_per_atom": 39, "magnetic_order": "none"}, "notes_on_the_results": {"notes": ["The free electrons' plasma energy is 1.85 eV (2.0 perpendicular to the bc plane, 1.8 along b and 1.8 along c). The mean ε₁ first rises through zero at 0.54 eV, but with an ε₂ of 6.3 that is too damped to count as a plasmon. The lowest zero that is sharp, or has little loss, is the plasmon at 16.07 eV.", "Up to 8 eV, the mean ε₂ of the transitions between bands has local peaks of 12 at 1.4 eV, 11 at 3.4 eV and 7.1 at 7.7 eV. It is already over 1 at 0.3 eV, the lowest energy that is looked at, so no onset is given. A clear window, in which it stays under 1 just above the plasmon, is looked for only where the plasmon lies under 5 eV.", "At 633 nm, depending on the polarisation, the reflectance runs from 34 to 38%, a contrast of 4 points.", "The absorption of a small sphere of it in water has no strong, clear peak between 0.5 and 5 eV, but rises to 45 μm² per μm³ by 5 eV. The sphere's plasmon needs ε₁ near −3.5 and a small ε₂.", "From 0.51 eV to 0.61 eV, ε₁ is negative for one polarisation and positive for another. But to count as hyperbolic it has to be larger in size than ε₂ in both, and no such range is 0.05 eV wide. Within that stretch it comes nearest at 0.53 eV, where ε is −4.2 + 12i along b and 1.8 + 3.4i at 8° from a."]}, "run_times": {"this_property": ["r²SCAN single point with independent-particle optics (12 atoms, 240 k-points, 120-point k-mesh for the optics, 177 bands, k·p interpolation between the k-points): 50 s on 16 vCPUs (AMD EPYC)."]}}